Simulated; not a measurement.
{"formula": "PbBr2", "space_group": "Pnma", "property": "Seebeck coefficient against doping and temperature", "of": {"carriers": "electrons"}, "method": {"name": "Boltzmann equation at a constant relaxation time, on HSE06's bands with spin–orbit coupling, as our own script fitted them to its levels and r²SCAN's", "program": "The DFT code and BoltzTraP2 26.3.1", "known_error": "In our only tests with gaps over 1 eV in r²SCAN, on three oxides and TiCoSb, whose gaps reach 2.2 eV, it fell short of all 14 measured coefficients, typically by a third. Our checks add no k-points between the lines that a note describes, so a value can occasionally be off by several times what they show, above all where many bands cross near an edge, as in a supercell."}, "notes": ["Each mass is that of one parabolic band with as many electrons and the same conductivity or Seebeck coefficient.", "The values without an axis are for grains of all orientations side by side.", "While one sign of carrier conducts, the coefficient depends on how the relaxation time changes with energy, and not on its length. The second set of values has scattering in proportion to the density of states, which in doped crystals missed measurements by more, nearly always falling short, and sometimes had the wrong sign.", "Doping only moves the Fermi level in the static crystal's bands, which is crude at 10²¹ per cm³. Phonon drag and polarons are left out, and whether the crystal can be so doped or so heated isn't calculated.", "The remaining notes are on the crystal's structure and ground state.", "Without spin–orbit coupling, the gap in r²SCAN+rVV10 of a halide of Tl or Pb is typically about 10% too narrow.", "With spin–orbit coupling a gap in r²SCAN+rVV10 is usually too narrow, so it needn't be nearer the real one than the gap without."], "caution": "Some of these results are doubtful; see the notes after them.", "values": {"net_doping_per_cm3": [1e+18, 1e+19, 1e+20, 1e+21], "seebeck_coefficient_microvolt_per_K": {"300 K": [-697, -498, -300, -110], "600 K": [-758, -560, -362, -165], "900 K": [-790, -591, -393, -194]}, "seebeck_coefficient_with_scattering_by_density_of_states_microvolt_per_K": {"300 K": [-700, -501, -303, -112], "600 K": [-765, -566, -368, -173], "900 K": [-795, -596, -398, -198]}, "seebeck_coefficient_by_axis_microvolt_per_K": {"a": {"300 K": [-703, -505, -308, -121], "600 K": [-764, -566, -367, -168], "900 K": [-796, -597, -399, -200]}, "b": {"300 K": [-693, -495, -296, -101], "600 K": [-752, -554, -355, -160], "900 K": [-786, -587, -389, -191]}, "c": {"300 K": [-705, -507, -310, -135], "600 K": [-775, -576, -378, -179], "900 K": [-796, -598, -399, -195]}}, "conductivity_over_relaxation_time_1e18_per_ohm_m_s": {"300 K": [0.0094, 0.094, 0.94, 8.7], "600 K": [0.0089, 0.089, 0.89, 8.7], "900 K": [0.0087, 0.087, 0.87, 8.6]}, "conductivity_over_relaxation_time_by_axis_1e18_per_ohm_m_s": {"a": {"300 K": [0.0044, 0.044, 0.44, 4.4], "600 K": [0.0044, 0.044, 0.44, 4.5], "900 K": [0.0044, 0.044, 0.44, 4.4]}, "b": {"300 K": [0.019, 0.19, 1.9, 17], "600 K": [0.017, 0.17, 1.7, 16], "900 K": [0.017, 0.17, 1.7, 16]}, "c": {"300 K": [0.0046, 0.046, 0.46, 4.6], "600 K": [0.005, 0.05, 0.5, 5.2], "900 K": [0.0051, 0.051, 0.51, 5.3]}}, "fermi_level_above_the_conduction_band_bottom_eV": {"300 K": [-0.16, -0.1, -0.04, 0.05], "600 K": [-0.35, -0.23, -0.11, 0.03], "900 K": [-0.56, -0.38, -0.2, 0.0]}, "conductivity_mass_in_electron_masses": {"300 K": [3.0, 3.0, 3.0, 3.2], "600 K": [3.2, 3.2, 3.2, 3.2], "900 K": [3.2, 3.2, 3.2, 3.3]}, "seebeck_mass_in_electron_masses": {"300 K": [4.8, 4.8, 4.7, 4.1], "600 K": [3.9, 3.9, 3.9, 3.5], "900 K": [3.3, 3.3, 3.3, 3.0]}, "highest_power_factor_over_relaxation_time_1e10_W_per_m_K2_s": {"300 K": 12, "600 K": 24, "900 K": 32}, "doping_at_that_power_factor_per_cm3": {"300 K": 5e+20, "600 K": 1e+21, "900 K": 1e+21}, "seebeck_coefficient_at_that_power_factor_microvolt_per_K": {"300 K": -170, "600 K": -168, "900 K": -194}, "gap_of_these_bands_eV": 3.41}, "structure": {"cell": {"a": 8.004, "b": 4.725, "c": 9.58}, "sites": [["Pb", "4c", 0.2344, 0.25, 0.0895], ["Br", "4c", 0.0172, 0.25, 0.8384], ["Br", "4c", 0.1419, 0.25, 0.4206]], "relaxed_in": "r²SCAN+rVV10", "starting_structure": "a measured one from the Crystallography Open Database"}, "ground_state": {"method": "r²SCAN+rVV10", "program": "dft", "energy_above_hull_meV_per_atom": 0, "magnetic_order": "none"}, "notes_on_the_results": {"notes": ["The bands are r²SCAN's, corrected by a fit to HSE06's own levels at 38 k-points. Near the edges the fit misses a point that is left out of it by about 3 meV, on average.", "The bands have a gap of 3.41 eV, against a gap of 2.91 eV in r²SCAN with spin–orbit coupling.", "Within 0.3 eV of their bottom, the conduction bands have minima at Γ (one valley) and at the zone-boundary point k = (0.5, 0, 0) (one valley, 0.02 eV higher). Here k is in the reciprocal axes of the conventional cell. Valleys with a barrier of under 15 meV between them count as one. Where two bands cross, the interpolation can make the crossing look like a valley.", "The sums count the calculated bands' states within 1.2 eV of the band edges, with BoltzTraP2's limit on the Fermi function's argument (fd._FD_XMAX) set to 60. For the second set, our script finds the mean squared velocity at each energy in bins of 0.005 meV, on up to eight randomly shifted k-meshes.", "BoltzTraP2 interpolated the bands from 665 k-points that symmetry leaves distinct, and misses further points near the edges by about 1 meV. The crystal's lattice planes lie up to 9.6 Å apart, so each k-point near a band edge was put on a line of 12 across the zone, at right angles to those planes. As a check, the sums were repeated with lines of half as many, and with a Fourier series that is smoother from one line to the next, each time with other random shifts. That changes the given tables of Seebeck coefficients and conductivities by 3% or less, with a coefficient's size taken as at least 86 μV/K and at most 500.", "The highest power factor is sought among the dopings of 10¹⁷ to 10²¹ per cm³ that give the coefficient the carriers' own sign, and leave the Fermi level within 0.5 eV of the gap. At 900 K it is still rising at one of those limits."]}, "run_times": {"this_property": ["r²SCAN single point, 2 runs (12 atoms): 5 s (45 k-points) and 7 s (108 k-points) on 4 vCPUs (AMD EPYC).", "r²SCAN single point with band energies, 3 runs (12 atoms, 45 k-points): from 5 s (bands at 56 k-points) to 9 s (bands at 77 k-points) on 16 vCPUs, summing to 21 s.", "r²SCAN single point with band energies (12 atoms, 45 k-points, bands at 30 k-points): 9 s on 4 vCPUs (AMD EPYC).", "r²SCAN+SOC single point with band energies, 8 runs (12 atoms, 45 k-points): from 13 s (bands at 8 k-points) to 71 s (bands at 81 k-points) on 16 vCPUs (Intel Xeon), summing to 4.4 min.", "Gaussian-process model of a hybrid's correction to the bands, 3 runs: 2 to 3 s each on 4 vCPUs (AMD EPYC), summing to 7 s.", "HSE06+SOC single point with band energies, 2 runs (12 atoms, 12 k-points, light settings): 76 s (bands at 12 k-points) and 3.4 min (bands at 18 k-points) on 16 vCPUs.", "r²SCAN+SOC single point with band energies, 4 runs (12 atoms, 45 k-points, bands at 97 k-points): 96 s to 2.2 min each on 16 vCPUs (Intel Xeon), summing to 7.3 min.", "BoltzTraP2, band interpolation and Boltzmann transport, 3 runs (12 atoms, 16 bands): from 25 s (665 irreducible k-points) to 28 s (502 irreducible k-points) on 4 vCPUs (AMD EPYC), summing to 80 s.", "BoltzTraP2, band interpolation and search for valleys (12 atoms, 16 bands, 283 irreducible k-points): 5 s on 4 vCPUs (AMD EPYC).", "Together these used 4.6 vCPU-hours."]}}